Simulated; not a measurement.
{"formula": "Sr5Ga2N4", "space_group": "Cmce", "property": "electric field gradients and quadrupole couplings", "method": {"name": "r²SCAN", "program": "dft", "known_error": "In our tests on 74 crystals, none a known magnet or with a U, 83 quadrupole couplings lay typically 10% from the measured ones, but small ones can be far off, and in four salts with nearly degenerate d orbitals Fe's Mössbauer splittings were mostly 1.6 to 3 times too large."}, "notes": ["The gradients are for atoms at rest. Vzz is the tensor's principal value of largest size. A coupling is the size of eQVzz/h, for the isotope's tabulated quadrupole moment Q (Stone, IAEA, INDC(NDS)-0833, 2021). A site's number counts its element's sites in the structure's order.", "The gradients are those of the magnetic state, whose order, uneven filling of the orbitals or slight distortion can give a site a gradient or an asymmetry that the structure's symmetry forbids. Where it makes a site's atoms differ, the largest is given. An NQR line leaves out the hyperfine field of that order, which would split it."], "caution": "Some of these results are doubtful; see the notes after them.", "structure": {"cell": {"a": 5.243, "b": 11.61, "c": 15.263}, "sites": [["Sr", "4a", 0, 0, 0], ["Sr", "8f", 0, 0.1087, 0.3269], ["Sr", "8f", 0, 0.2265, 0.5832], ["Ga", "8f", 0, 0.0937, 0.814], ["N", "8f", 0, 0.0711, 0.159], ["N", "8f", 0, 0.1942, 0.9155]], "relaxed_in": "r²SCAN", "starting_structure": "a guess, made by putting other elements into another crystal's structure, and relaxing or resizing it with learned potentials"}, "values": {"sites": {"Sr1": {"Vzz_1e21_V_per_m2": 19.5, "asymmetry": 0.64, "isotope": "87Sr", "quadrupole_coupling_size_MHz": 144, "highest_NQR_line_MHz": 23.2}, "Sr2": {"Vzz_1e21_V_per_m2": 11.6, "asymmetry": 0.11, "isotope": "87Sr", "quadrupole_coupling_size_MHz": 85.8, "highest_NQR_line_MHz": 14.3}, "Sr3": {"Vzz_1e21_V_per_m2": -10.1, "asymmetry": 0.21, "isotope": "87Sr", "quadrupole_coupling_size_MHz": 74.6, "highest_NQR_line_MHz": 12.4}, "Ga": {"Vzz_1e21_V_per_m2": 13.7, "asymmetry": 0.54, "Vzz_axis": "along a", "isotope": "69Ga", "quadrupole_coupling_size_MHz": 56.6, "highest_NQR_line_MHz": 29.6}, "N1": {"Vzz_1e21_V_per_m2": 3.38, "asymmetry": 0.99, "isotope": "14N", "quadrupole_coupling_size_MHz": 1.67, "highest_NQR_line_MHz": 1.66}, "N2": {"Vzz_1e21_V_per_m2": 3.65, "asymmetry": 0.63, "isotope": "14N", "quadrupole_coupling_size_MHz": 1.81, "highest_NQR_line_MHz": 1.64}}}, "ground_state": {"method": "r²SCAN", "program": "dft", "energy_above_hull_meV_per_atom": 26, "magnetic_order": "antiferromagnetic"}, "notes_on_the_results": {"notes": ["By Löwdin's projections, Ga's p orbital along the axis of Vzz holds 0.57 electrons, and the two across it 0.61 each on average. These counts move charge from anions to cations, so they compare only between sites with like neighbours, and to about 0.03 electron. In our tests an imbalance of under 0.2 electron followed the gradient poorly.", "At Sr1, Sr2, Sr3, N1 and N2, a coarser mesh of k-points may change the gradient by up to a quarter, or by 0.04 × 10²¹ V/m² where it is small.", "Where the asymmetry is near 1, Vzz's sign and axis say little.", "The remaining notes are on the crystal's structure and ground state.", "Each spin is spread over several atoms or lies between them. The spin density's absolute value adds up to 0.85 μB per formula unit, and the moments within atomic spheres, without their signs, to 0.07. The state that counts as parallel spins has a net moment of 0.78 μB per formula unit. DFT often gives a metal weak moments that the real one lacks, so this one's may not be real.", "The ground state's bands, in r²SCAN, touch or overlap only slightly, and that functional can close a real gap."]}, "run_times": {"this_property": ["r²SCAN single point with electric field gradients, 2 runs (44 atoms, spin-polarised): 3.0 min (80 k-points) and 5.5 min (120 k-points) on 16 vCPUs (Intel Xeon).", "r²SCAN single point (44 atoms, 120 k-points, spin-polarised): 14 min on 16 vCPUs (Intel Xeon).", "Together these used 6.1 vCPU-hours."]}}